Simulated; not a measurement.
{"formula": "Ge4SiS6", "space_group": "Cc", "property": "surface energy and band edges", "of": {"face": "(0 0 1)", "terminations": ["Ge, with S at 0.41 Å beneath it as cut", "Ge, with S at 0.56 Å beneath it as cut"]}, "method": {"name": "r²SCAN+rVV10 on a slab", "program": "dft"}, "notes": ["The cut breaks 2.2 Ge–S (2.49 Å) bonds per nm², besides 2.2 Ge–S (3.14 Å) contacts, for the two new faces together.", "The slab's two sides differ, so its energy and stress are their means, and any pair of numbers is in the order of the terminations.", "The slab is bare and stoichiometric. A learned potential (PET-OMat) chose its cut.", "The remaining notes are on the crystal's structure and ground state.", "The gap in r²SCAN+rVV10 is typically 20 to 30% too narrow, by our tests."], "caution": "Some of these results are doubtful; see the notes after them.", "structure": {"cell": {"a": 13.762, "b": 6.585, "c": 12.298, "beta": 110.94}, "sites": [["Ge", "4a", 0, 0.0534, 0], ["Ge", "4a", 0.0424, 0.3742, 0.2851], ["Ge", "4a", 0.2261, 0.2797, 0.7194], ["Ge", "4a", 0.3701, 0.0943, 0.0613], ["Si", "4a", 0.3175, 0.2331, 0.2897], ["S", "4a", 0.0644, 0.2469, 0.4642], ["S", "4a", 0.2306, 0.2474, 0.11], ["S", "4a", 0.2505, 0.0004, 0.8622], ["S", "4a", 0.3068, 0.4968, 0.3863], ["S", "4a", 0.3717, 0.2288, 0.6609], ["S", "4a", 0.4812, 0.2301, 0.3225]], "relaxed_in": "r²SCAN+rVV10", "starting_structure": "a calculated one from the Alexandria database", "slab": {"atoms": 44, "thickness_A": 23.0, "surface_cell": {"a": 6.58, "b": 7.63, "gamma": 115.6}}}, "values": {"mean_surface_energy_J_per_m2": null, "ionisation_energy_eV": null, "electron_affinity_eV": null}, "ground_state": {"method": "r²SCAN+rVV10", "program": "dft", "energy_above_hull_meV_per_atom": 123, "magnetic_order": "none"}, "notes_on_the_results": {"notes": ["As cut, the slab has an electric field inside, from a polar cut or from charge that passes between its sides, and it wasn't relaxed. Another termination of this face needn't have one. Such a field tilts a slab's levels, and makes its energy depend on its thickness. So its figures are unreliable, and none is given as a value."], "on_the_method": {"known_error": "None applies, since it gives no value."}}, "run_times": {"this_property": ["The learned potential PET-OMat, first guess at the structure, which DFT may not use (22 atoms): 12 s on 4 vCPUs (Intel Xeon).", "The learned potential PET-OMat, screening and relaxations of candidate slabs, 5 runs (at most 128 atoms): from 53 s (1 face) to 5.8 min (14 faces) on 16 vCPUs, summing to 13 min.", "r²SCAN+rVV10 single point, 26 runs: from 9 s (22 atoms, 32 k-points) to 7.8 min (110 atoms, 36 k-points, cell with vacuum) on 16 vCPUs (AMD EPYC), summing to 47 min.", "r²SCAN+rVV10 single point (44 atoms, 2 k-points, cell with vacuum): 24 s on 4 vCPUs (AMD EPYC).", "r²SCAN+rVV10 relaxation in a fixed cell, 2 runs (6 k-points, cell with vacuum, 6 steps): 31 s (44 atoms) and 57 s (66 atoms) on 16 vCPUs (AMD EPYC).", "r²SCAN+rVV10 single point with band energies (66 atoms, 8 k-points, bands at 14 k-points, cell with vacuum): 91 s on 16 vCPUs (AMD EPYC).", "r²SCAN+rVV10 single point with band energies, 2 runs (22 atoms, bands at 1 k-point): 15 s (15 k-points) and 19 s (24 k-points) on 4 vCPUs (AMD EPYC).", "HSE06 single point with band energies (22 atoms, 24 k-points, bands at 3 k-points): 19 s on 32 vCPUs (AMD EPYC).", "HSE06 single point (44 atoms, 2 k-points, cell with vacuum): 30 s on 16 vCPUs (AMD EPYC).", "Together these used 17 vCPU-hours.", "These runs were for 7 cuts of its faces together."]}}